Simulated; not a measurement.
{"formula": "CuGaS2", "space_group": "I-42d", "property": "the band gap in the modified Becke–Johnson potential, a semilocal stand-in for a hybrid", "method": {"name": "the mBJ potential, starting from the crystal as relaxed in r²SCAN", "program": "VASP 6.6.1", "run_in": "mBJ", "in_general": "Tran and Blaha's potential (2009) is made for gaps. It is self-consistent on the ground state's structure and magnetic order, without spin–orbit coupling. In our tests against measured gaps, it erred by 0.2 eV without bias for 29 common s–p semiconductors, where r²SCAN was 0.55 too low. mBJ averaged 0.7 too low for wide-gap insulators, 0.4 for empty d shells and 1.3 for copper(I). Open d shells can be far off. VASP gives the potential and its levels, and our own scripts find the band edges.", "caveats": ["The authors of mBJ fitted its two parameters to the measured band gaps of 23 solids, and this crystal may have been among them."]}, "structure": {"cell": {"a": 5.319, "c": 10.513}, "sites": [["Cu", "4a", 0, 0, 0], ["Ga", "4b", 0, 0, 0.5], ["S", "8d", 0.2501, 0.25, 0.125]], "relaxed_in": "r²SCAN", "starting_structure": "a measured one from the Crystallography Open Database"}, "values": {"band_gap_in_mBJ_in_eV": 1.71, "excess_of_the_least_direct_gap_over_the_band_gap_in_mBJ_in_eV": 0}, "notes_on_the_results": {"notes": ["Band gap in mBJ, by VASP, on the structure that r²SCAN gave: 1.71 eV, direct, at Γ.", "The potential's strength c, which follows from the cell's mean of |∇ρ|/ρ, is 1.27. Becke and Johnson's own potential has c = 1.", "Band gap in r²SCAN itself, by our DFT code in the ground state: 1.25 eV, direct, at Γ."]}, "run_times": {"this_calculation": ["VASP, mBJ ground state and band-edge search (8 atoms, 75 k-points): 73 s on 16 vCPUs (AMD EPYC)."]}}